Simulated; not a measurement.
{"formula": "CdAl2Se4", "space_group": "Fd-3m", "property": "elastic stiffness", "method": {"name": "r²SCAN, from the stresses under strains of about 1% with the atoms relaxed, at 0 K", "program": "dft", "known_error": "In our tests of r²SCAN on semiconductors and insulators without moments, the bulk modulus was typically 6% from the measured one (167 crystals), and the shear modulus 4%, mostly too high (57)."}, "notes": ["The constants are the independent ones, in Voigt's notation.", "The first three moduli are a polycrystal's, as Hill's means of Reuss's and Voigt's bounds, and they give the sound speeds and the Debye temperature. The hydrostatic bulk modulus is a single crystal's, in the limit of zero pressure. The minimum conductivity is Cahill's estimate of what vibrations alone would carry in the same solid fully disordered, at high temperature, and isn't the crystal's.", "An elastically stable crystal can still have unstable vibrations.", "The remaining notes are on the crystal's structure and ground state.", "A real form can lie above another if it is made at high pressure or temperature. DFT can also misrank two forms, as r²SCAN puts rutile above anatase, and hcp Co above bcc.", "The gap in r²SCAN is typically 20 to 30% too narrow, by our tests."], "caution": "Some of these results are doubtful; see the notes after them.", "structure": {"origin_choice": 2, "cell": {"a": 10.865}, "sites": [["Cd", "8a", 0.125, 0.125, 0.125], ["Al", "16d", 0.5, 0.5, 0.5], ["Se", "32e", 0.2636, 0.2636, 0.2636]], "relaxed_in": "r²SCAN", "starting_structure": "a calculated one from the Materials Project"}, "values": {"bulk_modulus_GPa": 71.3, "shear_modulus_GPa": 28.8, "young_modulus_GPa": 76.1, "poisson_ratio": 0.32, "elastically_stable": true, "elastic_constants_GPa": {"C11": 89.6, "C12": 62.2, "C44": 47.0}, "density_g_per_cm3": 4.99, "hydrostatic_bulk_modulus_GPa": 71.3, "bulk_modulus_bounds_GPa": [71.3, 71.3], "shear_modulus_bounds_GPa": [23.9, 33.7], "universal_anisotropy_index": 2.0, "bulk_over_shear_modulus": 2.48, "young_moduli_along_x_y_z_GPa": [38.6, 38.6, 38.6], "linear_compressibilities_along_x_y_z_per_TPa": [4.67, 4.67, 4.67], "longitudinal_sound_speed_km_per_s": 4.69, "transverse_sound_speed_km_per_s": 2.4, "mean_sound_speed_km_per_s": 2.69, "debye_temperature_K": 282, "minimum_lattice_thermal_conductivity_W_per_m_K": 0.65}, "measured": ["Measured on CdAl2Se4 (defect chalcopyrite, I-4): bulk modulus 52.1 GPa (second-order Birch-Murnaghan fit, high-pressure X-ray diffraction).", "Measured on CdAl2Se4 (I-4): bulk modulus 52.1 GPa (at room temperature, by high-pressure x-ray diffraction).", "Measured: density 5.13 g/cm³ (spinel, high-pressure phase, made at 4.5 GPa and 400 C, X-ray density).", "Measured: density 5.13 g/cm³ (spinel, calculated from X-ray cell; phase made at 4.5 GPa and 400 C)."], "ground_state": {"method": "r²SCAN", "program": "dft", "energy_above_hull_meV_per_atom": 58, "magnetic_order": "none"}, "notes_on_the_results": {"notes": ["The crystal is so anisotropic that its polycrystal's shear modulus, and what follows from that, is only a rough guide.", "The remaining notes are on the crystal's structure and ground state.", "The crystal lies 58 meV per atom above another structure of this formula, a measured one (COD 1537367) in space group I-4."]}, "run_times": {"this_property": ["r²SCAN relaxation in a fixed cell for the elastic constants, 3 runs (14 atoms, 4×4×4 k-mesh): from 14 s (1 step) to 47 s (4 steps) on 4 vCPUs, summing to 79 s."]}}